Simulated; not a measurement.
{"formula": "BaAg2Se2", "space_group": "I4/mmm", "property": "effective masses", "method": {"name": "r²SCAN+rVV10 without spin–orbit coupling or phonons, as the bare bands' conductivity masses, averaged over each edge's carriers at 300 K", "program": "The DFT code and BoltzTraP2 26.3.1", "known_error": "In our tests against HSE06 with spin–orbit coupling, r²SCAN's mean masses were 8% off for the electrons of 12 semiconductors and 13% off for the holes of nine, which were mostly too light."}, "notes": ["A carrier's mass is the harmonic mean over directions.", "The distance to the next band is the least at one k-point, among the states within 0.1 eV of the edge.", "Coordinates of k are in the reciprocal axes of the conventional cell.", "The remaining notes are on the crystal's structure and ground state.", "r²SCAN+rVV10 puts Cu's and Ag's filled d levels too high, so such a compound's gap is typically 0.6 to 1.1 eV too narrow, and can close."], "caution": "The crystal's structure or ground state is in some doubt; see the notes after the results.", "values": {"electron_mass_mₑ": 0.18, "electron_masses_by_direction_mₑ": {"in the ab plane": 0.21, "along c": 0.14}, "electron_density_of_states_mass_mₑ": 0.17, "effective_density_of_conduction_states_at_300_K_per_cm3": 1.8e+18, "conduction_bottom_at": "Γ", "distance_to_the_next_conduction_band_eV": 0.26, "hole_mass_mₑ": 0.92, "hole_masses_by_direction_mₑ": {"in the ab plane": 1.2, "along c": 0.61}, "hole_density_of_states_mass_mₑ": 2.7, "effective_density_of_valence_states_at_300_K_per_cm3": 1.1e+20, "valence_top_at": "near k = (0.13, 0.13, 1)", "distance_to_the_next_valence_band_eV": 0.12}, "structure": {"cell": {"a": 4.162, "c": 14.152}, "sites": [["Ag", "4d", 0, 0.5, 0.25], ["Ba", "2a", 0, 0, 0], ["Se", "4e", 0, 0, 0.3783]], "relaxed_in": "r²SCAN+rVV10", "starting_structure": "a calculated one from the Alexandria database"}, "ground_state": {"method": "r²SCAN+rVV10", "program": "dft", "energy_above_hull_meV_per_atom": 9, "magnetic_order": "none"}, "notes_on_the_results": {"notes": ["The remaining notes are on the crystal's structure and ground state.", "The crystal lies 9 meV per atom above another structure of this formula, one built by analogy with a form of BaAg₂Te₂, in space group Pnma."]}, "run_times": {"this_property": ["r²SCAN+rVV10 single point with band energies, 5 runs (5 atoms, 72 k-points): from 7 s (bands at 1 k-point) to 20 s (bands at 251 k-points) on 4 vCPUs (AMD EPYC), summing to 67 s.", "r²SCAN+rVV10 single point with band energies, 2 runs (5 atoms, 72 k-points, bands at 320 k-points): 7 to 8 s each on 16 vCPUs (AMD EPYC).", "BoltzTraP2, band interpolation and Boltzmann transport (5 atoms, 5 bands, 711 irreducible k-points): 27 s on 4 vCPUs (AMD EPYC).", "Together these used 10 vCPU-minutes."]}}